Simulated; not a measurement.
{"film": "amorphous In–Ga–Zn oxide (In:Ga:Zn = 2:3:1)", "defect": "one added H", "method": "Plane-wave PAW DFT in VASP 6.6.1, with the potentials In_d, Ga_d_GW, Zn, O and H, at 450 eV, in a periodic amorphous cell of about 72 metal atoms, made self-consistent at the one k-point (¼, ¼, ¼). Each run begins with a rough one in PBEsol, which in a charged cell gives a BRMIX warning, as it starts from neutral atoms. Every run is a single point at a structure that r²SCAN relaxed in our DFT code, in a cell that a learned potential had quenched. A defect's structure is a minimum from a search about one site. It needn't be the lowest there, nor its charge the stable one. The cell has one defect for about 100 O, and a uniform background cancels any charge. Its O are matched to the perfect film's by the least movement, which also names any vacant site, and a distance from the defect is from the nearest of that site and its H. The O K edge is the absorption of X-rays by one O's 1s electron, in the dipole approximation, as the mean of three polarisations. The cell is made self-consistent, without spin, with a whole 1s electron or half of one taken from that O and from the cell, in the meta-GGA r²SCAN or LAK. With that density held, the empty levels are found at four special k-points. A line's energy is its level, plus the cost in total energy of the whole hole in the same functional, plus one constant for each method, which puts crystalline ZnO's highest peak at 537.6 eV, the median of seven published spectra, which span 1.1 eV. Lines are Gaussians, 1 eV wide at half height, and there are no vibrations or excitations of a second electron. Everything is for 528 to 548 eV. The edge is where the cross-section first reaches 0.25 Mb, the mean energy is weighted by it, and a peak is a maximum that stands out by 3% of the highest. An initial-state shift is the depth of r²SCAN's 1s level with no hole, less the mean in the perfect cell. For that, the levels of the half of the atoms that lie furthest from the defect are aligned with the perfect cell's. The O is the hydroxyl's, or at a vacancy the one within 4 Å whose level the vacancy changes most, up or down. It's compared with the O at the same site of the perfect film. A film's spectrum would be the mean over all its O. The initial-state shifts aren't corrected for the charged defect's periodic images or background. In, Ga and Zn count as bonded to O within 2.65, 2.35 and 2.5 Å, and to H within 2.45, 2.2 and 2.25, and H to O within 1.3.", "film's_making": "The film is modelled by 8 cubic, periodic and stoichiometric cells of 174 atoms, with no surface and no hydrogen of their own. A learned potential cooled each from a melt, at 10 K/ps from 1,900 to 700 K, at no pressure. r²SCAN relaxed the cells to zero pressure, though a cube keeps a shear stress of about 1 GPa, and aged them: it put a vacancy (neutral, and +2) or a proton at each O, or a hydride beside each metal atom, relaxed, undid that and relaxed again, and kept any form that was over 0.04 eV lower with no O–O or metal–metal bond. A wider search can still find lower ones. A sputtered or ALD film isn't made so, and its structure may differ.", "known_errors": "At three sites in r²SCAN with a whole hole, a 3×3×3 mesh in place of the four k-points changed the cross-section by 1% on average, and moved the edge and peaks by at most 0.1 eV, though a faint peak can come or go. No larger cell was tried, and no second code has repeated a spectrum.", "lab_check": "Six measured peaks of crystalline β-Ga₂O₃, In₂O₃ and Mg(OH)₂ were compared with our nearest ones. On the scale that we had fixed beforehand, from the highest peaks of ZnO and MgO, r²SCAN's with a whole hole were 1.0 eV off on average, or 30% of the peaks' spacing, which misses our bar of 15%. That matched different peaks of MgO, so after seeing the spectra we set the scale here on ZnO alone. On it the miss is 0.5 eV (15%) with a whole hole in either functional, which is no fresh test. Half a hole does as well on the oxides, but gives no separate first peak in the hydroxide. The heights weren't checked, and we found no measured spectrum of a film like these or of a defect.", "series": "O K edges: added H atoms in amorphous In–Ga–Zn oxide (In:Ga:Zn = 2:3:1)", "cell": {"name": "cell 7, site 160", "atoms_with_no_defect": "In24 Ga36 Zn12 O102", "side_Å": 12.98, "film's_density_g/cm³": 5.81}, "charge": "+1", "hydrogen_is": "a hydroxyl", "atoms_within_4_Å_of_the_defect_or_described_below,_by_their_numbers_in_this_cell,_xyz_in_Å": "H 174: 0.00 0.00 0.00; O 82: -0.62 0.00 0.79; O 106: 0.93 0.01 -1.34; Ga 30: -0.02 -1.35 -2.19; Zn 63: 2.62 -0.08 -0.19; In 7: -2.43 1.08 0.19; In 16: 0.53 -0.18 2.65; In 6: -1.53 -2.14 0.75; In 1: 0.55 2.01 -1.98; O 97: -0.55 -2.68 -0.97; O 94: 1.35 2.66 -0.11; O 128: -1.52 2.11 -1.49; O 169: 2.29 -1.95 -0.11; O 163: 0.13 -2.24 2.10; O 172: -2.95 -0.95 -0.23; O 168: 2.60 -0.31 2.03; Ga 39: 0.40 3.02 1.44; O 110: -1.16 -0.26 -3.15; O 160: -1.42 2.83 1.17; O 139: 0.39 1.88 2.89; Zn 68: 2.14 -2.41 1.67", "about_this_form": ["This form is a minimum in r²SCAN, but not in HSE06. Relaxing it in HSE06 in our DFT code led to another structure, with a move of 0.6 Å and a formation energy about 0.1 eV lower. All values here, HSE06's included, are at r²SCAN's structure.", "The film doesn't go back once this defect is undone, so its changes include a lasting rearrangement."], "O": "atom 82", "is": "a hydroxyl's O", "neighbours_(and_how_many_O_each_metal_has)": "In at 2.19 Å (6 O), In at 2.20 Å (6 O), In at 2.32 Å (5 O); H at 1.005 Å", "from_the_defect_Å": 1.01, "in_the_perfect_film": "In at 2.17 Å (5 O), In at 2.21 Å (6 O), In at 2.21 Å (5 O), In at 2.23 Å (6 O)", "moved_from_there_Å": 1.45, "initial-state_shift_in_r²SCAN_eV": 0.43, "of_which_the_change_from_the_perfect_film_eV": 0.27, "absorption_in_the_perfect_film": {"cross-section_in_Mb_at_every_0.5_eV_from_528_eV": {"r²SCAN, whole hole": "0.00 0.00 0.00 0.00 0.00 0.01 0.05 0.28 0.82 1.23 1.13 0.78 0.53 0.49 0.54 0.56 0.52 0.51 0.54 0.57 0.58 0.63 0.72 0.73 0.74 0.70 0.58 0.47 0.42 0.38 0.36 0.35 0.34 0.32 0.34 0.38 0.42 0.44 0.45 0.46 0.45", "r²SCAN, half a hole": "0.00 0.00 0.00 0.00 0.01 0.04 0.15 0.42 0.84 1.19 1.22 0.91 0.68 0.66 0.64 0.59 0.59 0.62 0.67 0.66 0.64 0.74 0.82 0.85 0.92 0.86 0.70 0.60 0.53 0.47 0.43 0.40 0.38 0.39 0.42 0.46 0.47 0.47 0.50 0.51 0.51", "LAK, whole hole": "0.00 0.00 0.00 0.00 0.00 0.01 0.06 0.33 0.87 1.19 1.04 0.73 0.53 0.50 0.54 0.56 0.51 0.49 0.51 0.54 0.54 0.58 0.67 0.69 0.70 0.68 0.56 0.45 0.41 0.39 0.37 0.36 0.34 0.32 0.33 0.37 0.42 0.44 0.44 0.46 0.45"}, "peaks_in_eV_(and_Mb)": {"r²SCAN, whole hole": "532.6 (1.25), 535.4 (0.56), 540.0 (0.74)", "r²SCAN, half a hole": "532.8 (1.26), 537.2 (0.67), 540.1 (0.92)", "LAK, whole hole": "532.5 (1.19), 535.4 (0.56), 540.1 (0.71)"}, "edge_eV": {"r²SCAN, whole hole": 531.45, "r²SCAN, half a hole": 531.24, "LAK, whole hole": 531.4}, "mean_energy_eV": {"r²SCAN, whole hole": 538.56, "r²SCAN, half a hole": 538.6, "LAK, whole hole": 538.57}}, "absorption_with_the_defect": {"cross-section_in_Mb_at_every_0.5_eV_from_528_eV": {"r²SCAN, whole hole": "0.00 0.00 0.00 0.00 0.00 0.00 0.00 0.00 0.01 0.06 0.18 0.40 0.63 0.66 0.56 0.53 0.61 0.75 0.77 0.84 1.09 1.32 1.42 1.44 1.25 0.96 0.76 0.67 0.57 0.42 0.32 0.30 0.33 0.35 0.36 0.36 0.33 0.28 0.26 0.26 0.26", "r²SCAN, half a hole": "0.00 0.00 0.00 0.00 0.00 0.00 0.00 0.01 0.04 0.11 0.23 0.41 0.56 0.59 0.57 0.49 0.49 0.55 0.60 0.71 0.86 0.99 1.09 1.23 1.30 1.29 1.29 1.33 1.25 0.87 0.56 0.49 0.49 0.49 0.47 0.44 0.38 0.33 0.32 0.32 0.31", "LAK, whole hole": "0.00 0.00 0.00 0.00 0.00 0.00 0.00 0.00 0.01 0.05 0.15 0.34 0.56 0.63 0.57 0.54 0.62 0.78 0.79 0.81 1.04 1.30 1.42 1.44 1.23 0.92 0.72 0.63 0.58 0.47 0.34 0.30 0.32 0.34 0.36 0.36 0.33 0.29 0.27 0.26 0.26"}, "peaks_in_eV_(and_Mb)": {"r²SCAN, whole hole": "534.3 (0.67), 539.3 (1.45), 545.1 (0.37)", "r²SCAN, half a hole": "534.5 (0.59), 541.6 (1.33)", "LAK, whole hole": "534.4 (0.64), 539.3 (1.45), 545.2 (0.36)"}, "edge_eV": {"r²SCAN, whole hole": 533.18, "r²SCAN, half a hole": 533.08, "LAK, whole hole": 533.28}, "mean_energy_eV": {"r²SCAN, whole hole": 539.43, "r²SCAN, half a hole": 540.08, "LAK, whole hole": 539.48}}, "change_from_the_perfect_film_eV": {"edge": {"r²SCAN, whole hole": 1.73, "r²SCAN, half a hole": 1.84, "LAK, whole hole": 1.89}, "mean energy": {"r²SCAN, whole hole": 0.86, "r²SCAN, half a hole": 1.48, "LAK, whole hole": 0.91}}, "run_times": ["r²SCAN ground state, with core levels and field gradients, in VASP, 2 runs (174 to 175 atoms): 714 to 748 s each on 16 vCPUs (AMD EPYC).", "r²SCAN single point with a core hole, and its absorption at that density, in VASP, 2 runs (174 to 175 atoms): 2,379 to 2,884 s each on 16 vCPUs (AMD EPYC, Intel Xeon).", "r²SCAN single point with half a core hole, and its absorption at that density, in VASP, 2 runs (174 to 175 atoms): 1,625 to 2,433 s each on 16 vCPUs (AMD EPYC, Intel Xeon).", "LAK single point with a core hole, and its absorption at that density, in VASP, 2 runs (174 to 175 atoms): 2,158 to 2,772 s each on 16 vCPUs (AMD EPYC).", "LAK ground state, with core levels and field gradients, in VASP, 2 runs (174 to 175 atoms): 567 to 1,134 s each on 16 vCPUs (AMD EPYC, Intel Xeon)."]}